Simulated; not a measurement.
{"formula": "CaNiSiN", "space_group": "P4/nmm", "property": "orbital make-up of the electronic states", "method": {"name": "r²SCAN, with Löwdin's projections of the states", "program": "our DFT code", "known_error": "In our tests on 61 crystals, our DFT code and VASP agreed within 0.05 eV on a centre and 1 point on a share nine times in ten, but another choice of orbitals often changes a share by 10 to 60% of itself, and typically moves a centre by 0.1 eV, or by 0.3 for an early metal's d and 0.7 for a metal's p."}, "notes": ["Our DFT code projects the states on free atoms' orbitals, made orthogonal by Löwdin's method, and our own script averages over energy, so counts and shares are approximate.", "A shell's centre is the mean energy of the middle 80% of its filled states, over all its element's atoms, and its marks are the means around their 10% and 90% points. Its count includes its share of the bonds, so a formally empty shell has one too.", "What a shell has below the lowest energy that is counted, as in the 2s bands of N, O and F, is left out, so its count can be short.", "Energies are from the Fermi level, and states are counted down to −12 eV. A shell may have gaps between its marks, so its centre is a mean and needn't be a level. Weight in a distant band can pull a mark far out, and the centre too.", "Densities of states are of both spins, and are converged to about 5%, except beside narrow peaks and in dips. Those at the Fermi level are averaged over about 0.1 eV, so beside a steep edge they take in its tail.", "The rest of the states lies in shells that aren't named, such as most elements' outer s, or in no orbital, as between the atoms. Most metals' empty p shells aren't projected on, so their neighbours' counts and shares take in part of that weight.", "The empty d shell of Ca is projected on for the shares, and not for the counts.", "The d shell of Ca is wide enough to take in part of the neighbours' states, so its weight at the Fermi level can be too high."], "structure": {"origin_choice": 2, "cell": {"a": 3.592, "c": 8.622}, "sites": [["Ca", "2c", 0.25, 0.25, 0.3636], ["Ni", "2a", 0.75, 0.25, 0], ["Si", "2c", 0.25, 0.25, 0.8371], ["N", "2c", 0.25, 0.25, 0.6415]], "relaxed_in": "r²SCAN", "starting_structure": "a calculated one, made by putting other elements into a structure from the Materials Project or the Crystallography Open Database and relaxing it with the learned potential PET-OMat"}, "values": {"filled_shells": {"Ni 3d": {"electrons_per_atom": 8.9, "centre_eV": -2.57, "lower_mark_eV": -4.3, "upper_mark_eV": -1.4}, "Si 3p": {"electrons_per_atom": 2.6, "centre_eV": -4.23, "lower_mark_eV": -7.2, "upper_mark_eV": -1.3}, "N 2p": {"electrons_per_atom": 4.6, "centre_eV": -3.29, "lower_mark_eV": -5.3, "upper_mark_eV": -1.8}}, "states_at_the_fermi_level_per_eV_per_atom": 0.23, "mean_states_per_eV_per_atom_in_ranges_from_the_fermi_level": {"−1.5 to 0 eV": 0.27, "−0.3 to 0 eV": 0.24, "0 to 0.3 eV": 0.21, "0 to 1.5 eV": 0.25}, "shares_at_the_fermi_level_percent": {"Si 3p": 29, "Ni 3d": 29, "N 2p": 17, "Ca 3d": 13, "the rest": 12}, "states_at_the_fermi_level_per_eV_per_atom_of_its_element": {"Ca 3d": 0.11, "Ni 3d": 0.26, "Si 3p": 0.26, "N 2p": 0.16}}, "ground_state": {"method": "r²SCAN", "program": "our DFT code", "energy_above_hull_meV_per_atom": 4, "magnetic_order": "none"}, "notes_on_the_results": {"notes": ["Within 1.5 eV of the Fermi level the density of states, per eV and atom and averaged over about 0.1 eV, is highest (0.60) at the lower end of that range. Within 1.5 eV of the Fermi level it is lowest (0.060) at −1.05 eV."]}, "run_times": {"this_property": ["Our DFT code, r²SCAN single point with density of states, 2 runs (8 atoms, 400 k-points, 2,592-point k-mesh for the density of states): 30 to 33 s each on 4 vCPUs (AMD EPYC).", "Of these, the runs added for the analysis of the shells (methods run: r²SCAN) used 2.2 vCPU-minutes.", "Of these, the runs added for the analysis of the Fermi level (methods run: r²SCAN) used 2.0 vCPU-minutes.", "A calculation may also rest on runs that weren't added for it."]}}